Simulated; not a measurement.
{"formula": "BaAgAuTe2", "space_group": "Cmme", "property": "phonon spectrum", "method": {"name": "harmonic phonons by finite displacements in r²SCAN+rVV10", "program": "Our DFT code for the forces and phonopy 4.13 for the interpolation, with our own scripts for the force constants and sums", "known_error": "In our tests of r²SCAN, 11 of 136 crystals with a measured structure had an imaginary mode, and in 7 crystals whose lowest mode was at 20i to 73i cm⁻¹, VASP's lay within 9 cm⁻¹ of it."}, "notes": ["The force constants are from frozen waves at 6 distinct wavevectors, on a superlattice that is at least 12 Å across.", "The LO–TO splitting is from Born charges and ε∞ found by perturbation theory in our DFT code with r²SCAN.", "The optical frequencies at Γ are without the shift of the longitudinal modes.", "The zone's boundary is listed only where a wave doubles the cell.", "The dispersion's lines are in the reciprocal axes of the conventional cell, and run from Γ up to the wave that doubles the primitive cell. A point with * is interpolated, which is least sure for the lowest branches, and can make a real mode imaginary. At ζ = 0 the longitudinal modes have their shift for that direction.", "A negative frequency is an imaginary one.", "Wavevectors q are in the reciprocal axes of the conventional cell. After ≡ comes the shortest equivalent one.", "The values leave out spin–orbit coupling.", "The remaining notes are on the crystal's structure and ground state.", "r²SCAN+rVV10 puts Cu's and Ag's filled d levels too high, so such a compound's gap is typically 0.6 to 1.1 eV too narrow, and can close."], "caution": "Some of these results are doubtful; see the notes after them.", "structure": {"cell": {"a": 6.243, "b": 15.348, "c": 6.204}, "sites": [["Ag", "4a", 0.25, 0, 0], ["Ba", "4g", 0, 0.25, 0.2598], ["Au", "4d", 0, 0, 0.5], ["Te", "8m", 0, 0.1314, 0.7621]], "relaxed_in": "r²SCAN+rVV10", "starting_structure": "a calculated one from the Alexandria database"}, "values": {"has_imaginary_modes": true, "most_imaginary_frequency_cm-1": -49, "most_imaginary_at": "q = (1, 0, 0) ≡ (0, 1, 0)", "highest_frequency_cm-1": 199, "optical_frequencies_at_gamma_cm-1": [-37, -18, 15, 25, 35, 40, 41, 45, 45, 46, 49, 68, 70, 72, 77, 81, 85, 89, 93, 96, 102, 111, 115, 145, 163, 191, 195], "highest_longitudinal_frequency_at_gamma_cm-1": 198, "frequencies_at_zone_boundary_cm-1": {"q = (1, 0, 0) ≡ (0, 1, 0)": [-49, -8, -6, 5, 25, 31, 33, 37, 41, 43, 46, 46, 55, 60, 63, 64, 69, 70, 71, 88, 89, 96, 103, 109, 113, 117, 155, 156, 189, 199], "q = (1/2, 1/2, 0)": [-33, -33, 25, 25, 26, 26, 33, 33, 46, 46, 51, 51, 52, 52, 74, 74, 81, 81, 83, 83, 92, 92, 99, 99, 108, 108, 154, 154, 194, 194], "q = (1, 0, 1/2) ≡ (0, 1, 1/2)": [-30, -27, -18, 7, 22, 27, 35, 41, 46, 51, 52, 55, 55, 56, 58, 64, 70, 78, 82, 84, 94, 99, 100, 105, 109, 110, 152, 158, 190, 196], "q = (0, 0, 1/2)": [-29, -19, 13, 16, 22, 27, 30, 35, 40, 40, 43, 44, 56, 57, 61, 74, 78, 79, 83, 90, 94, 100, 100, 102, 106, 114, 148, 160, 189, 198], "q = (1/2, 1/2, 1/2)": [-24, -24, 7, 7, 25, 25, 26, 26, 38, 38, 48, 48, 56, 56, 61, 61, 73, 73, 79, 79, 98, 98, 107, 107, 110, 110, 154, 154, 193, 193]}, "dispersion_cm-1": {"(ζ, 0, 0)": {"ζ = 0": [-37, -18, 0, 0, 0, 15, 25, 35, 40, 41, 45, 46, 46, 49, 68, 70, 72, 77, 81, 89, 93, 96, 102, 111, 115, 117, 145, 163, 191, 195], "ζ = 1/2*": [-39, -26, 22, 24, 27, 28, 28, 40, 40, 41, 46, 51, 55, 58, 69, 78, 79, 82, 83, 86, 88, 96, 98, 98, 105, 110, 149, 158, 191, 196], "ζ = 1": [-49, -8, -6, 5, 25, 31, 33, 37, 41, 43, 46, 46, 55, 60, 63, 64, 69, 70, 71, 88, 89, 96, 103, 109, 113, 117, 155, 156, 189, 199]}, "(0, ζ, 0)": {"ζ = 0": [-37, -18, 0, 0, 0, 15, 25, 35, 40, 41, 45, 45, 46, 51, 70, 72, 77, 81, 85, 86, 89, 93, 96, 111, 113, 115, 145, 163, 195, 195], "ζ = 1/2*": [-44, -13, -5, 11, 13, 28, 33, 36, 39, 40, 46, 48, 49, 50, 64, 67, 76, 78, 82, 83, 88, 96, 100, 110, 112, 116, 150, 159, 192, 197], "ζ = 1": [-49, -8, -6, 5, 25, 31, 33, 37, 41, 43, 46, 46, 55, 60, 63, 64, 69, 70, 71, 88, 89, 96, 103, 109, 113, 117, 155, 156, 189, 199]}, "(0, 0, ζ)": {"ζ = 0": [-37, -18, 0, 0, 0, 15, 25, 35, 40, 41, 45, 45, 46, 49, 68, 72, 74, 77, 81, 85, 93, 96, 102, 111, 115, 117, 145, 163, 191, 198], "ζ = 1/4*": [-32, -25, 12, 14, 22, 24, 26, 33, 40, 41, 41, 49, 50, 51, 62, 69, 76, 78, 86, 90, 94, 96, 102, 107, 109, 116, 146, 161, 190, 198], "ζ = 1/2": [-29, -19, 13, 16, 22, 27, 30, 35, 40, 40, 43, 44, 56, 57, 61, 74, 78, 79, 83, 90, 94, 100, 100, 102, 106, 114, 148, 160, 189, 198]}}, "density_of_states": {"bin_width_cm-1": 10, "percent_of_modes": [1, 4, 7, 9, 10, 8, 5, 9, 6, 7, 8, 5, 0, 0, 1, 5, 0, 0, 0, 6], "percent_imaginary": 7.5}, "mean_frequency_cm-1": null, "zero_point_energy_meV_per_atom": null, "vibrational_entropy_J_per_K_mol_atoms": null, "isochoric_heat_capacity_J_per_K_mol_atoms": null}, "ground_state": {"method": "r²SCAN+rVV10", "program": "our DFT code", "energy_above_hull_meV_per_atom": 93, "magnetic_order": "none"}, "notes_on_the_results": {"notes": ["There are imaginary modes at 6 of the 6 wavevectors that were calculated. The lowest calculated mode is 49i cm⁻¹ at the zone-boundary point q = (1, 0, 0) ≡ (0, 1, 0). It has 44% of its kinetic energy on Au, 34% on Te and 22% on Ag. So the crystal would distort at 0 K, unless zero-point motion prevents it. Heat can make such a structure stable, which harmonic phonons can't show.", "The sums over the modes don't count as values, since they need every mode to be real. With every imaginary mode, which is 7.5% of all, taken as a real one of the same size, the sums over the zone give a mean frequency of 75 cm⁻¹, a zero-point energy of 14.0 meV per atom, and at 298 K an entropy of 56.3 and a heat capacity of 24.6 J/(K·mol of atoms). The lowest gap in the spectrum runs from 119 to 145 cm⁻¹."]}, "run_times": {"this_property": ["Our DFT code, r²SCAN+rVV10 single point, 47 runs: from 19 s (10 atoms, 256 k-points) to 2.2 min (20 atoms, 128 k-points) on 16 vCPUs, summing to 57 min.", "Our DFT code, r²SCAN DFPT permittivity and Born charges with their ground state (10 atoms, 72 k-points, 9×9×9 k-mesh for the density and further k-points of its own for the field's response): 3.1 min on 16 vCPUs (Intel Xeon).", "phonopy, phonon spectrum and thermal properties from given force constants (10 atoms): 2 s on 4 vCPUs (Intel Xeon).", "phonopy, phonon density of states from given force constants (10 atoms): 1 s on 4 vCPUs (Intel Xeon).", "phonopy, phonon dispersion from given force constants (10 atoms): 1 s on 4 vCPUs (Intel Xeon).", "Together these used 16 vCPU-hours."]}}